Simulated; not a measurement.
{"formula": "MoFe4", "space_group": "I4/m", "property": "relaxed structure and formation energy", "method": {"name": "r²SCAN", "program": "dft", "known_error": "On magnetic metals in our tests, it missed measured formation enthalpies by 0.08 eV per atom and volumes by 2% on average. Its competing phases and elements may have used any of our builds. Put on one zero, their energies agreed within 0.13 meV per atom in nine of ten, but about one magnetic run in fifty ended in another state."}, "notes": ["A learned potential took the relaxation's first steps, and DFT finished it. No distortion of lower symmetry was looked for, except any that an order of spins or orbitals brings, so the crystal may be unstable against one.", "The hull is built from a list of measured and predicted phases of these elements, in the same method. Most of those were relaxed by a learned potential and then loosely by DFT, which in a few left the potential's cell as it was.", "In our tests the cohesive energies of 22 transition metals missed by 0.4 eV per atom on average, and a compound carries its elements' errors in proportion.", "The states at the Fermi level are averaged over about 0.1 eV.", "The formation energy is relative to bcc Mo and ferromagnetic bcc Fe.", "r²SCAN puts the magnetic metals Cr, Fe and Co too low in energy beside many of their compounds, so one that has been made can seem unstable, most of all where that element is among its competing phases. In our tests, the formation energies of CoSb, Co₂P, Zr₂Co, HfCo₂, FeGe, FeSi and Cr₃Si lay about 0.1 to 0.2 eV per atom above measured ones, but those of Pt's alloys with Cr or Fe (CrPt₃, FePt, FePt₃ and Fe₃Pt) lay about as far below.", "r²SCAN can give a metal moments that are too large, or that the real one lacks, and can choose the wrong order."], "structure": {"cell": {"a": 6.492, "c": 2.932}, "sites": [["Mo", "2a", 0, 0, 0], ["Fe", "8h", 0.1932, 0.3972, 0]], "relaxed_in": "r²SCAN", "before_relaxation": {"source": "a calculated one from the Alexandria database", "space_group": "I4/m", "cell": {"a": 6.478, "c": 2.946}, "sites": [["Mo", "2a", 0, 0, 0], ["Fe", "8h", 0.1932, 0.397, 0]]}}, "values": {"formation_energy_eV_per_atom": 0.077, "energy_above_hull_meV_per_atom": 77, "cohesive_energy_eV_per_atom": 4.78, "band_gap_eV": 0.0, "states_at_fermi_level_per_eV_per_atom": 0.51, "unenhanced_sommerfeld_coefficient_mJ_per_K2_per_mol_of_atoms": 1.21, "density_g_per_cm3": 8.58, "volume_Å3_per_atom": 12.36, "magnetic_order": "ferrimagnetic", "kind_of_order_is_decided_in_this_method": true, "net_moment_μB_per_formula_unit": 8.97, "dimensions_of_bonding": 3, "is_polar": false, "nearest_neighbours_Å": {"Fe–Fe": 2.49, "Mo–Fe": 2.56}, "neighbours": {"Mo": "12 Fe (8 at 2.56 and 4 at 2.87 Å) and 2 Mo at 2.93 Å", "Fe": "11 Fe (6 at 2.49 to 2.52 and 5 at 2.84 to 2.97 Å) and 3 Mo (2 at 2.56 and 1 at 2.87 Å)"}, "lowest_mixture_of_other_formulas": [{"formula": "Fe", "share_of_atoms": 0.8}, {"formula": "Mo", "share_of_atoms": 0.2}], "energy_above_that_mixture_meV_per_atom": 77}, "notes_on_the_results": {"notes": ["Learned potentials relaxed some other structures of this formula and put them higher, and DFT didn't calculate them, so one may still be lower. Of those with another symmetry than this one, the nearest is in space group I4/mmm, and is estimated to lie about 95 meV per atom higher.", "The relaxed crystal is itself among the listed phases, one from Alexandria."]}, "run_times": {"relaxation_and_ground_state": ["The learned potential PET-OMat, first guess at the structure, which DFT may not use (5 atoms): 7 s on 4 vCPUs (Intel Xeon).", "r²SCAN single point, 2 runs (5 atoms, spin-polarised): 20 s (160 k-points) and 39 s (648 k-points, light settings) on 4 vCPUs (Intel Xeon).", "r²SCAN relaxation, 4 runs (spin-polarised): from 11 s (5 atoms, 648 k-points, 6 steps) to 2.0 min (10 atoms, 336 k-points, 9 steps) on 16 vCPUs (Intel Xeon), summing to 3.7 min.", "r²SCAN single point, 8 runs: from 10 s (5 atoms, 648 k-points, light settings) to 38 s (5 atoms, 1,536 k-points, spin-polarised) on 4 vCPUs (Intel Xeon), summing to 3.4 min.", "r²SCAN single point, 6 runs (spin-polarised): from 12 s (10 atoms, 324 k-points, light settings) to 61 s (10 atoms, 768 k-points) on 16 vCPUs (Intel Xeon), summing to 2.9 min.", "r²SCAN single point with band energies (5 atoms, 1,536 k-points, bands at 550 k-points, spin-polarised): 12 s on 16 vCPUs (Intel Xeon).", "Together these used 2.1 vCPU-hours."]}}